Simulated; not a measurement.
{"formula": "FeCo4Pt5", "space_group": "Pmmm", "property": "Bader charges", "method": {"name": "r²SCAN, with Bader's analysis of the density", "program": "our DFT code", "known_error": "In our tests on over 100 crystals, our DFT code's and VASP's mean charges of an element differed by 0.01 e in the median, and by about 0.3 e at most, in perchlorates, where our DFT code's match a calculation with all the electrons."}, "notes": ["Sites are numbered by element in the order of the structure's list, and are given only where an element's atoms differ by 0.05 e or more.", "A Bader charge is not an oxidation state: in a salt it's usually smaller, and in an alloy it also counts how the atoms share the space.", "Our own script averages the atoms' charges, and gives any maximum of the density on a bond between two like atoms of a non-metal or metalloid to those atoms.", "Electrons between the atoms, as in an electride, count as an atom's unless the density has a maximum there.", "The values leave out spin–orbit coupling.", "The remaining notes are on the crystal's structure and ground state.", "r²SCAN puts the magnetic metals Cr, Fe and Co too low in energy beside many of their compounds, so one that has been made can seem unstable, most of all where that element is among its competing phases.", "r²SCAN can give a metal moments that are too large, or that the real one lacks, and can choose the wrong order."], "values": {"mean_charges_e": {"Fe": 0.83, "Co": 0.57, "Pt": -0.62}, "charges_of_unlike_sites_e": {"Pt1": -0.57, "Pt2": -0.68, "Pt3": -0.58}, "mean_basin_volumes_Å3": {"Fe": 9.8, "Co": 10.1, "Pt": 16.9}}, "structure": {"cell": {"a": 2.689, "b": 3.722, "c": 13.463}, "sites": [["Fe", "1a", 0, 0, 0], ["Co", "2q", 0, 0, 0.2033], ["Co", "2q", 0, 0, 0.4024], ["Pt", "1h", 0.5, 0.5, 0.5], ["Pt", "2t", 0.5, 0.5, 0.1017], ["Pt", "2t", 0.5, 0.5, 0.3009]], "relaxed_in": "r²SCAN", "starting_structure": "a calculated one from the Alexandria database"}, "ground_state": {"method": "r²SCAN", "program": "our DFT code", "energy_above_hull_meV_per_atom": 19, "magnetic_order": "ferromagnetic"}, "run_times": {"this_property": ["Our DFT code, r²SCAN single point with Bader charges (10 atoms, 672 k-points, spin-polarised): 52 s on 16 vCPUs (AMD EPYC)."]}}